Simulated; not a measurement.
{"formula": "Ba2Ni4Ga3Sn", "space_group": "P-4m2", "property": "optical response and colour of a metal", "method": {"name": "r²SCAN", "program": "dft", "known_error": "In our tests on 21 metals, its reflectance near 633 nm missed the measured one by 4 percentage points in the median, but by 19 to 28 in copper, TiN and AuAl₂, and in an earlier test by 38 in VN."}, "notes": ["The spectrum is that of independent particles, without local fields or spin–orbit coupling. The free electrons' damping isn't calculated, but taken as 0.1 eV. The transitions between bands are smeared by 0.1 eV, and their lifetimes, which would smooth peaks and dips, are left out.", "A reflectance is a flat surface's at normal incidence, and the colour is that of its mirror reflection in daylight. They and ε are means over polarisations. The film is free-standing and has that mean ε, and the sunlight is AM1.5G. The sphere is far smaller than the wavelength, and a value for a range is a mean over photon energy. The dip is the lowest clear local minimum from 390 to 750 nm, and its place is only rough.", "The lowest plasmon is taken as the first energy at which ε₁ rises through zero with an ε₂ under 2, or under 5 if that zero is sharp. The strongest peak of energy loss can lie far higher. Over 8 eV ε₁ often grazes zero, so the plasmon can be many eV wide, and another zero could have counted. Its energy hasn't been tested against measurement."], "values": {"unscreened_plasma_energy_of_free_electrons_eV": 3.88, "least_unscreened_plasma_energy_over_polarisations_eV": 2.24, "polarisation_of_plasmon_and_onset": "across c", "lowest_plasmon_eV": 11.76, "interband_onset_eV": null, "reflectance_percent": {"450 nm": 43, "550 nm": 56, "633 nm": 61, "650 nm": 62}, "permittivity_at_633_nm": {"ε1": -7.3, "ε2": 14}, "dip_in_reflectance": {"wavelength_nm": 450, "reflectance_percent": 43}, "interband_ε2": {"0.5 eV": 66, "0.75 eV": 52, "1 eV": 36, "1.25 eV": 27, "1.5 eV": 20, "2 eV": 13, "3 eV": 8.5, "5 eV": 5.3}, "plasmonic_quality_−ε1/ε2_at_633_nm": 0.53, "colour_CIELAB": {"L*": 80, "a*": 0, "b*": 10, "C*": 10}, "sunlight_absorbed_by_an_opaque_piece_percent": 38, "daylight_through_a_10_nm_film_percent": 35, "width_of_hyperbolic_range_eV": 0.0, "absorption_of_a_small_sphere_in_water_um2_per_um3": {"400 to 700 nm": 25, "700 to 1350 nm": 5.5}, "mean_interband_ε2_from_800_to_2500_nm": 38}, "structure": {"cell": {"a": 4.377, "c": 10.37}, "sites": [["Ba", "2g", 0, 0.5, 0.2375], ["Ni", "1a", 0, 0, 0], ["Ni", "1b", 0.5, 0.5, 0], ["Ni", "2g", 0, 0.5, 0.6299], ["Ga", "1c", 0.5, 0.5, 0.5], ["Ga", "2g", 0, 0.5, 0.8961], ["Sn", "1d", 0, 0, 0.5]], "relaxed_in": "r²SCAN", "starting_structure": "a guess, made by putting other elements into a known structure and scaling its cell"}, "ground_state": {"method": "r²SCAN", "program": "dft", "energy_above_hull_meV_per_atom": 205, "magnetic_order": "none"}, "notes_on_the_results": {"notes": ["The free electrons' plasma energy is 3.88 eV (4.5 across c and 2.2 along c). The plasmon is given for light polarised across c, where the crystal conducts best. With the transitions between bands, the lowest plasmon lies at 11.76 eV, where that polarisation's ε₁ rises through zero and ε₂, with the free electrons' part, is 0.83.", "Up to 8 eV, the mean ε₂ of the transitions between bands has a local peak of 7.8 at 4.2 eV. For light polarised across c, the ε₂ of the transitions between bands is already over 1 at 0.3 eV, the lowest energy that is looked at, so no onset is given. A clear window, in which it stays under 1 just above the plasmon, is looked for only where the plasmon lies under 5 eV.", "At 633 nm, depending on the polarisation, it reflects 62% across c and 59% along c, a contrast of 3 points.", "Between 0.5 and 5 eV, a small sphere of it in water absorbs with its most prominent peak at 3.36 eV, where its cross-section for each volume is 50 μm² per μm³ and ε is −2.2 + 6.2i for the polarisation that absorbs most. By 5 eV that cross-section has risen further, to 79. The sphere's plasmon needs ε₁ near −3.5 and a small ε₂.", "From 2.68 eV to 4.31 eV, ε₁ is negative for one polarisation and positive for another, and that is the widest of several such stretches. But to count as hyperbolic it has to be larger in size than ε₂ in both, and no such range is 0.05 eV wide. Within that stretch it comes nearest at 3.00 eV, where ε is −5.4 + 9.2i across c and 1.8 + 7.1i along c."]}, "run_times": {"this_property": ["r²SCAN single point with independent-particle optics (10 atoms, 294 k-points, 147-point k-mesh for the optics, 164 bands, k·p interpolation between the k-points): 1.7 min on 4 vCPUs (AMD EPYC)."]}}